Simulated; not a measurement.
{"formula": "Mg2CoRh9", "space_group": "P4/mmm", "property": "plasma frequency and Fermi velocity", "method": {"name": "r²SCAN", "program": "The DFT code and BoltzTraP2 26.3.1", "known_error": "In our tests on 28 metals, its plasma frequencies missed the measured ones by 13% in the median and were mostly too high, most of all in the magnets Fe and FeSn, at 1.7 and 2.6 times the measured."}, "notes": ["BoltzTraP2 interpolated the bands from 2825 irreducible k-points. The sums over the Fermi surface are at 300 K, without spin–orbit coupling. The plasma frequency is Drude's, unscreened. All electrons are taken to have one mean free path λ, which isn't calculated. Correlations that make electrons heavier are left out.", "These are the figures of the magnetic order that is given, and can change much with that order.", "The remaining notes are on the crystal's structure and ground state.", "r²SCAN puts the magnetic metals Cr, Fe and Co too low in energy beside many of their compounds, so one that has been made can seem unstable, most of all where that element is among its competing phases.", "r²SCAN can give a metal moments that are too large, or that the real one lacks, and can choose the wrong order."], "caution": "The crystal's structure or ground state is in some doubt; see the notes after the results.", "values": {"plasma_frequency_eV": 4.3, "rms_fermi_velocity_1e5_m_per_s": 3.35, "resistivity_times_mean_free_path_1e-16_ohm_m2": 9.75, "lowest_plasma_frequency_eV": 3.05, "highest_plasma_frequency_eV": 4.8, "resistivity_times_mean_free_path_along_best_axis_1e-16_ohm_m2": 7.83, "resistivity_times_mean_free_path_along_worst_axis_1e-16_ohm_m2": 19.1}, "structure": {"cell": {"a": 3.795, "c": 11.555}, "sites": [["Mg", "2g", 0, 0, 0.331], ["Co", "1a", 0, 0, 0], ["Rh", "1c", 0.5, 0.5, 0], ["Rh", "2e", 0, 0.5, 0.5], ["Rh", "2h", 0.5, 0.5, 0.329], ["Rh", "4i", 0, 0.5, 0.1585]], "relaxed_in": "r²SCAN", "starting_structure": "a calculated one from the Alexandria database"}, "ground_state": {"method": "r²SCAN", "program": "dft", "energy_above_hull_meV_per_atom": 66, "magnetic_order": "antiferromagnetic", "kind_of_order_is_decided_in_this_method": false}, "notes_on_the_results": {"notes": ["The plasma frequency is 4.80 eV in the ab plane and 3.05 along c, with a root mean square of 4.30. On their own k-mesh, these sums have 0.87 states per eV and atom at the Fermi level.", "The resistivity times λ is 7.83 × 10⁻¹⁶ Ω m² in the ab plane and 19.1 along c, with a harmonic mean of 9.75.", "The remaining notes are on the crystal's structure and ground state.", "The magnetic order is undecided, since the lowest states are too close to rank with confidence."]}, "run_times": {"this_property": ["r²SCAN single point with band energies, 34 runs (24 atoms, 324 k-points, spin-polarised): from 64 s (bands at 42 k-points) to 3.6 min (bands at 215 k-points) on 16 vCPUs, summing to 84 min.", "BoltzTraP2, band interpolation and Boltzmann transport, 6 runs (24 atoms): from 6 s (60 bands, 180 irreducible k-points) to 84 s (60 bands, 2,825 irreducible k-points) on 4 vCPUs (AMD EPYC), summing to 2.3 min.", "Together these used 22 vCPU-hours."]}}